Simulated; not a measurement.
{"material": "amorphous As₂₅Ge₇Sb₆Te₆₂", "family": "infrared chalcogenide glasses", "design": {"base": "Te", "second": "Sb", "second_percent": 6, "third": "Ge", "third_percent": 7, "fourth": "As", "fourth_percent": 25}, "nominal_atomic_percent": {"As": 25.0, "Ge": 7.0, "Sb": 6.0, "Te": 62.0}, "method": "One cell of this glass, which learned potentials quenched from the melt and DFT then relaxed. One cell's values scatter about the glass's. The melts were cooled under a load, which was chosen to bring six trial glasses near their measured densities. So fast a quench leaves more disorder than a real glass has, and the composition may really crystallise or unmix. VASP then calculated the cells in r²SCAN+rVV10 at one k-point, without spin. A cell counts as relaxed if no force is over 0.15 eV/Å. A learned potential proposes how the ions follow a strain or a field, and directions in which it slides are pinned. That can leave one cell's modulus a fifth too high. The moduli are Voigt's averages, an upper bound. Neighbours are counted within 0.4 Å of the sum of their covalent radii but not across four-membered rings, and their means are over the atoms. The mean bond length averages each kind of bond's median. The formation energy is from the elements' crystals and molecules, whose runs had their own cutoff and k-meshes, with no correction. The electrons' responses are plain r²SCAN's. The spectrum is of independent electrons on a finer mesh, with the empty bands raised by HSE06's shift. Tauc's line is fitted where α is 100,000 to 400,000 per cm. The index is at 1550 nm, from that spectrum alone. The index leaves out the defects' absorption, below the Tauc gap or under 0.25 eV in r²SCAN. A nearly gapless cell's index can be a fifth from the others'.", "check_against_measurements": {"summary": "Against measurements on chalcogenide films and glasses, this method's mean error, and its root-mean-square error in a change, were: density 3% low and 4% (32 cases, and 1 with no value); Young's modulus 14% low and 20% (32 cases); index 7% high and 11% (18 cases); dielectric constant κ 4% high and 24% (8 cases, and 2 with no value); Tauc gap 22% low and 29% (27 cases). Over amorphous materials of all sorts, they were 1% high and 2% for 50 bond lengths, and 1% high and 13% for 53 coordination numbers. Between like materials the Tauc gap did no better than predicting no change. There were too few cases to judge dielectric constant κ. No formation energy or thermal conductivity was compared.", "properties": {"density": {"bar": "met", "least_change_taken_as_resolved": "10%"}, "Young's modulus": {"bar": "missed, with an error in a change of 20%, against a bar of 13% and 44% for predicting no change", "least_change_taken_as_resolved": "22%"}, "refractive index": {"bar": "missed, with an error in a change of 11%, against a bar of 3.5% and 22% for predicting no change", "least_change_taken_as_resolved": "13%"}, "mean bond length": {"bar": "missed, with an error in a change of 2.7% among films, against a bar of 2% and 22% for predicting no change", "least_change_taken_as_resolved": "4%"}, "mean coordination number": {"bar": "missed, with an error in a change of 13% (15% among films), against a bar of 10% and 69% for predicting no change", "least_change_taken_as_resolved": "17%"}}, "failed": {"Tauc gap, between like materials": "an error in a change of 29%, against a bar of 9% and 24% for predicting no change"}}, "atoms_in_the_cell": {"As": 24, "Ge": 7, "Sb": 6, "Te": 60}, "density_g_per_cm3": 5.515, "youngs_modulus_gpa": 22.181, "mean_coordination": 2.598, "mean_bond_length_angstrom": 2.72, "formation_energy_ev_per_atom": 0.088, "bulk_modulus_gpa": 17.006, "shear_modulus_gpa": 8.647, "failures": [], "structure_from_the_learned_potential": {"cubic_cell_side_angstrom": 14.664, "positions_angstrom": {"As": [[1.319, 0.066, 0.757], [9.341, 8.178, 14.381], [2.744, 4.507, 9.797], [11.76, 8.62, 0.101], [7.597, 10.18, 6.563], [14.457, 9.019, 8.507], [6.391, 5.022, 4.021], [10.284, 12.411, 4.358], [5.326, 3.106, 2.809], [5.106, 9.949, 6.844], [12.983, 5.686, 12.949], [4.33, 0.458, 10.208], [4.303, 2.094, 12.059], [8.63, 4.096, 3.423], [0.546, 7.794, 6.485], [6.593, 6.716, 12.55], [1.772, 3.424, 4.751], [12.705, 1.117, 2.964], [12.254, 7.983, 12.459], [9.279, 3.491, 5.739], [4.545, 13.761, 2.238], [6.488, 9.209, 12.467], [12.097, 0.932, 5.396], [9.123, 10.446, 13.413]], "Ge": [[0.476, 7.643, 10.407], [13.239, 9.515, 3.931], [6.975, 9.506, 10.065], [7.677, 6.449, 7.176], [4.227, 12.107, 0.376], [3.4, 4.45, 2.077], [7.698, 13.375, 0.008]], "Sb": [[2.164, 10.585, 3.276], [7.649, 0.98, 11.642], [11.0, 14.012, 8.346], [0.629, 0.644, 10.654], [14.302, 5.973, 2.162], [10.334, 2.365, 14.285]], "Te": [[7.013, 0.576, 7.761], [8.13, 11.074, 1.097], [8.339, 12.954, 8.824], [4.171, 8.645, 3.684], [12.524, 12.342, 10.026], [5.975, 7.389, 8.906], [11.651, 11.157, 13.929], [0.463, 12.927, 8.267], [14.407, 1.034, 6.669], [0.227, 10.894, 5.363], [8.486, 0.976, 5.38], [10.836, 10.132, 3.156], [9.189, 6.676, 12.224], [1.671, 12.279, 14.487], [3.893, 5.561, 14.468], [2.92, 6.944, 10.936], [13.755, 5.447, 10.433], [3.018, 13.788, 7.024], [1.741, 2.664, 12.471], [2.682, 5.994, 4.056], [1.817, 10.542, 9.046], [3.929, 9.72, 12.403], [5.334, 11.345, 9.125], [7.663, 7.987, 5.06], [3.172, 5.274, 7.295], [0.352, 5.287, 7.345], [9.547, 10.114, 10.013], [4.184, 9.467, 0.613], [9.223, 2.37, 9.738], [3.968, 1.952, 4.725], [5.725, 12.984, 13.003], [12.848, 7.378, 5.387], [4.201, 11.858, 5.188], [13.161, 2.052, 9.038], [9.999, 6.034, 8.288], [1.11, 3.142, 2.169], [6.225, 4.312, 6.587], [9.796, 14.307, 13.2], [9.943, 6.384, 3.242], [11.549, 11.827, 6.586], [10.18, 0.968, 2.368], [14.438, 9.382, 12.205], [7.632, 11.974, 4.67], [13.307, 1.981, 14.18], [5.22, 4.011, 10.495], [2.694, 1.659, 8.551], [7.38, 2.907, 13.59], [2.831, 13.396, 11.425], [6.491, 6.35, 0.527], [13.343, 13.282, 2.488], [7.023, 14.602, 2.208], [0.625, 6.1, 14.173], [11.892, 3.515, 5.346], [11.594, 5.284, 1.18], [10.711, 8.67, 7.827], [13.292, 14.313, 12.617], [14.651, 8.974, 1.82], [3.779, 0.937, 0.559], [1.169, 14.096, 3.366], [11.23, 3.109, 11.515]]}}, "structure_relaxed_by_dft": {"cubic_cell_side_angstrom": 14.766, "positions_angstrom": {"As": [[1.274, 14.733, 0.773], [9.445, 8.211, 14.465], [2.612, 4.539, 10.024], [11.894, 8.515, 0.147], [7.563, 10.221, 6.633], [14.573, 9.011, 8.535], [6.471, 5.096, 3.952], [10.256, 12.483, 4.394], [5.345, 3.122, 2.864], [5.047, 10.101, 6.952], [13.45, 5.564, 13.116], [4.419, 0.562, 10.194], [4.345, 2.111, 12.148], [8.712, 4.082, 3.39], [0.499, 7.811, 6.467], [6.718, 6.801, 12.594], [1.638, 3.412, 4.676], [12.731, 0.995, 2.802], [12.381, 7.728, 12.646], [9.339, 3.537, 5.741], [4.505, 13.846, 2.24], [6.582, 9.318, 12.57], [12.165, 0.946, 5.339], [9.348, 10.532, 13.542]], "Ge": [[0.514, 7.684, 10.463], [13.31, 9.603, 3.992], [7.047, 9.616, 10.14], [7.726, 6.562, 7.176], [4.285, 12.206, 0.349], [3.475, 4.557, 2.146], [7.722, 13.472, 0.032]], "Sb": [[2.243, 10.611, 3.351], [7.706, 1.001, 11.752], [11.09, 14.213, 8.252], [0.674, 0.582, 10.698], [14.483, 6.008, 2.162], [10.443, 2.366, 14.35]], "Te": [[7.112, 0.696, 7.858], [8.225, 11.157, 1.063], [8.476, 13.168, 8.955], [4.197, 8.664, 3.905], [12.583, 12.51, 9.99], [6.042, 7.491, 8.945], [11.874, 11.117, 14.116], [0.316, 13.001, 8.334], [14.371, 1.005, 6.777], [0.266, 10.919, 5.433], [8.601, 1.005, 5.494], [10.931, 10.259, 3.129], [9.321, 6.779, 12.268], [1.728, 12.358, 14.496], [4.036, 5.683, 14.67], [2.916, 6.967, 11.206], [14.063, 5.377, 10.486], [2.868, 13.975, 6.991], [1.794, 2.634, 12.533], [2.582, 5.968, 4.183], [1.74, 10.642, 9.17], [4.008, 9.726, 12.622], [5.495, 11.552, 9.193], [7.775, 8.093, 5.061], [3.013, 5.34, 7.522], [0.216, 5.31, 7.327], [9.644, 10.19, 10.093], [4.297, 9.578, 0.723], [9.246, 2.488, 9.869], [3.921, 2.035, 4.773], [5.77, 13.149, 13.069], [12.857, 7.466, 5.44], [4.155, 12.052, 5.338], [13.178, 2.1, 9.205], [10.078, 6.145, 8.264], [1.187, 3.229, 2.056], [6.243, 4.474, 6.511], [9.792, 14.393, 13.289], [10.052, 6.334, 3.155], [11.548, 11.898, 6.592], [10.206, 0.979, 2.336], [14.249, 9.47, 12.078], [7.636, 12.083, 4.79], [13.335, 1.536, 14.46], [5.141, 4.049, 10.549], [2.673, 1.764, 8.67], [7.468, 2.889, 13.757], [2.973, 13.457, 11.257], [6.725, 6.499, 0.457], [13.404, 13.227, 2.577], [7.001, 14.612, 2.279], [0.899, 6.328, 14.309], [11.952, 3.524, 5.314], [11.75, 5.329, 1.068], [10.78, 8.81, 7.848], [13.331, 14.236, 12.56], [14.754, 9.064, 1.883], [3.704, 0.892, 0.553], [1.089, 14.178, 3.388], [11.319, 3.175, 11.618]]}}, "run_times": ["melt and quench on a learned NEP in LAMMPS, and an anneal on PET-MAD-S 1.6, 6 runs (97 to 103 atoms): 1,102 to 1,328 s each on 4 vCPUs (AMD EPYC).", "r²SCAN+rVV10 relaxation in VASP, 6 runs (97 to 103 atoms): 876 to 3,012 s each on 16 vCPUs (AMD EPYC, Intel Xeon).", "r²SCAN response to a field in VASP, with no result, 3 runs: 60 to 14,228 s each on 16 vCPUs (AMD EPYC, Intel Xeon).", "r²SCAN+rVV10 elastic constants in VASP, 6 runs (97 to 103 atoms): 1,189 to 2,687 s each on 16 vCPUs (AMD EPYC, Intel Xeon).", "HSE06 levels in VASP, 4 runs (97 to 103 atoms): 212 to 338 s each on 16 vCPUs (AMD EPYC, Intel Xeon).", "r²SCAN optical spectrum in VASP, 4 runs (97 to 103 atoms): 566 to 767 s each on 16 vCPUs (AMD EPYC).", "r²SCAN response to a field in VASP (103 atoms): 4,338 s on 16 vCPUs (AMD EPYC).", "r²SCAN+rVV10 force constants in VASP (103 atoms): 546 s on 16 vCPUs (Intel Xeon)."]}